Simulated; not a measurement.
{"formula": "CoIrPt2", "space_group": "R3m", "property": "relaxed structure and formation energy", "method": {"name": "r²SCAN", "program": "dft", "known_error": "On magnetic metals in our tests, it missed measured formation enthalpies by 0.08 eV per atom and volumes by 2% on average. Its competing phases and elements may have used any of our builds. Put on one zero, their energies agreed within 0.13 meV per atom in nine of ten, but about one magnetic run in fifty ended in another state."}, "notes": ["A learned potential took the relaxation's first steps, and DFT finished it. No distortion of lower symmetry was looked for, except any that an order of spins or orbitals brings, so the crystal may be unstable against one.", "The values with spin–orbit coupling rest on a further run, with no atom moved and the spins started along c. All the others leave it out.", "The hull is built from a list of measured and predicted phases of these elements, in the same method. Most of those were relaxed by a learned potential and then loosely by DFT, which in a few left the potential's cell as it was.", "In our tests the cohesive energies of 22 transition metals missed by 0.4 eV per atom on average, and a compound carries its elements' errors in proportion.", "The states at the Fermi level are averaged over about 0.1 eV.", "A label such as Pt1 counts that element's sites, in the structure's order.", "The formation energy is relative to ferromagnetic fcc Co (lower in r²SCAN than its usual form), fcc Ir and fcc Pt.", "Our list of phases has no other structure of this formula, so none was compared.", "r²SCAN puts the magnetic metals Cr, Fe and Co too low in energy beside many of their compounds, so one that has been made can seem unstable, most of all where that element is among its competing phases. In our tests, the formation energies of CoSb, Co₂P, Zr₂Co, HfCo₂, FeGe, FeSi and Cr₃Si lay about 0.1 to 0.2 eV per atom above measured ones, but those of Pt's alloys with Cr or Fe (CrPt₃, FePt, FePt₃ and Fe₃Pt) lay about as far below.", "r²SCAN can give a metal moments that are too large, or that the real one lacks, and can choose the wrong order."], "structure": {"cell": {"a": 2.714, "c": 26.566}, "sites": [["Co", "3a", 0, 0, 0], ["Ir", "3a", 0, 0, 0.2574], ["Pt", "3a", 0, 0, 0.5027], ["Pt", "3a", 0, 0, 0.7455]], "relaxed_in": "r²SCAN", "before_relaxation": {"source": "a calculated one from the Alexandria database", "space_group": "R3m", "cell": {"a": 2.732, "c": 26.637}, "sites": [["Co", "3a", 0, 0, 0], ["Ir", "3a", 0, 0, 0.2584], ["Pt", "3a", 0, 0, 0.5038], ["Pt", "3a", 0, 0, 0.7462]]}}, "values": {"formation_energy_eV_per_atom": -0.003, "energy_above_hull_meV_per_atom": 111, "cohesive_energy_eV_per_atom": 5.81, "band_gap_eV": 0.0, "states_at_fermi_level_per_eV_per_atom": 1.2, "unenhanced_sommerfeld_coefficient_mJ_per_K2_per_mol_of_atoms": 2.82, "density_g_per_cm3": 18.86, "volume_Å3_per_atom": 14.12, "magnetic_order": "antiferromagnetic", "kind_of_order_is_decided_in_this_method": true, "net_moment_μB_per_formula_unit": 0.0, "formation_energy_with_spin_orbit_eV_per_atom": -0.001, "band_gap_with_spin_orbit_eV": 0.0, "states_at_fermi_level_with_spin_orbit_per_eV_per_atom": 1.18, "dimensions_of_bonding": 3, "is_polar": true, "nearest_neighbours_Å": {"Co–Ir": 2.55, "Co–Pt": 2.61, "Pt–Pt": 2.71}, "neighbours": {"Co": "3 Ir at 2.55 Å, 3 Pt at 2.61 Å and 6 Co at 2.71 Å [cuboctahedron]", "Ir": "3 Co at 2.55 Å, 6 Ir at 2.71 Å and 3 Pt at 2.82 Å [cuboctahedron]", "Pt1": "9 Pt (6 at 2.71 and 3 at 2.87 Å) and 3 Ir at 2.82 Å [cuboctahedron]", "Pt2": "3 Co at 2.61 Å and 9 Pt (6 at 2.71 and 3 at 2.87 Å) [cuboctahedron]"}, "lowest_mixture_of_other_formulas": [{"formula": "CoPt2", "space_group": "I4/mmm", "share_of_atoms": 0.75, "formation_energy_eV_per_atom": -0.152, "structure_is_from": "Alexandria"}, {"formula": "Ir", "share_of_atoms": 0.25}], "energy_above_that_mixture_meV_per_atom": 111}, "run_times": {"relaxation_and_ground_state": ["The learned potential PET-OMat, first guess at the structure, which DFT may not use (4 atoms): 10 s on 4 vCPUs (AMD EPYC).", "r²SCAN single point, 7 runs: from 7 s (4 atoms, 169 k-points, spin-polarised) to 37 s (8 atoms, 512 k-points, spin-polarised, light settings) on 4 vCPUs (AMD EPYC), summing to 2.1 min.", "r²SCAN single point, 7 runs (spin-polarised): from 19 s (8 atoms, 512 k-points, light settings) to 81 s (16 atoms, 400 k-points, light settings) on 16 vCPUs, summing to 4.1 min.", "r²SCAN relaxation (4 atoms, 784 k-points, spin-polarised, 5 steps): 33 s on 4 vCPUs (AMD EPYC).", "r²SCAN relaxation, 3 runs (spin-polarised, 5 steps): from 25 s (8 atoms, 360 k-points) to 34 s (8 atoms, 1,728 k-points) on 16 vCPUs (AMD EPYC), summing to 91 s.", "r²SCAN single point with band energies (8 atoms, 1,728 k-points, bands at 179 k-points, spin-polarised): 25 s on 16 vCPUs (AMD EPYC).", "r²SCAN single point with density of states (8 atoms, 196 k-points, 1,568-point k-mesh for the density of states, spin-polarised): 22 s on 16 vCPUs (AMD EPYC).", "r²SCAN+SOC single point with density of states (8 atoms, 196 k-points, 1,568-point k-mesh for the density of states): 30 s on 16 vCPUs (AMD EPYC).", "Together these used 2.0 vCPU-hours."]}}